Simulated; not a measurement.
{"formula": "TbNi(SO4)(OH)3", "space_group": "Pnma", "property": "effective masses", "method": {"name": "r²SCAN+U without spin–orbit coupling or phonons, as the bare bands' conductivity masses, averaged over each edge's carriers at 300 K", "program": "Our DFT code and BoltzTraP2 26.3.1"}, "notes": ["A carrier's mass is the harmonic mean over directions.", "The distance to the next band is the least at one k-point, among the states within 0.1 eV of the edge.", "Real 4f levels, which are left out, can lie within the gap, and then take the place of a band edge.", "The moments are held in their order, which a real crystal may have lost at 300 K. Another order, even of nearly the same energy, can halve or double a heavy mass.", "Values are capped at 50 mₑ. A heavier mass is only rough, and the interpolation's noise can make it far too light.", "These masses can depend strongly on the U, and with the same U two codes differed by a quarter in one of our tests. Real carriers in such a crystal may hop as small polarons, which are left out.", "Coordinates of k are in the reciprocal axes of the conventional cell.", "The remaining notes are on the crystal's structure and ground state.", "Tb is calculated as trivalent, with its 4f electrons held in the core, so their moment and levels are left out. Its PAW file is pslibrary's, regenerated with an added f projector that was set by agreement with VASP.", "Tb's filled 4f level can really lie above the anions' bands, and narrow the gap greatly.", "In our tests on oxides of divalent Mn or Ni, the gap in r²SCAN with a U was mostly too narrow, by up to 1.8 eV.", "r²SCAN+U can choose the wrong magnetic order, or give one to a crystal that really has none."], "caution": "Some of these results are doubtful; see the notes after them.", "values": {"electron_mass_mₑ": "over 50", "electron_masses_by_direction_mₑ": {"along a": 42, "along b": "over 50", "along c": "over 50"}, "electron_density_of_states_mass_mₑ": 26, "effective_density_of_conduction_states_at_300_K_per_cm3": 3.3e+21, "conduction_bottom_at": "zone-boundary point k = (0.5, 0.5, 0)", "distance_to_the_next_conduction_band_of_its_spin_eV": 0.0, "hole_mass_mₑ": 11, "hole_masses_by_direction_mₑ": {"along b": 4.5, "along c": 30, "along a": 33}, "hole_density_of_states_mass_mₑ": 11, "effective_density_of_valence_states_at_300_K_per_cm3": 9.7e+20, "valence_top_at": "Γ", "distance_to_the_next_valence_band_of_its_spin_eV": 0.0}, "structure": {"cell": {"a": 6.993, "b": 7.228, "c": 10.315}, "sites": [["Tb", "4c", 0.2403, 0.25, 0.1967], ["Ni", "4a", 0, 0, 0], ["H", "4c", 0.2291, 0.25, 0.925], ["H", "8d", 0.0227, 0.0498, 0.7629], ["S", "4c", 0.1205, 0.25, 0.5541], ["O", "4c", 0.0525, 0.25, 0.4171], ["O", "4c", 0.1264, 0.25, 0.9886], ["O", "4c", 0.4607, 0.25, 0.8535], ["O", "8d", 0.0461, 0.5657, 0.8085], ["O", "8d", 0.237, 0.0815, 0.576]], "relaxed_in": "r²SCAN+U (U = 2.4 eV on Ni)", "starting_structure": "a measured one from the Crystallography Open Database"}, "ground_state": {"method": "r²SCAN+U", "program": "our DFT code", "energy_above_hull_meV_per_atom": 0, "magnetic_order_without_4f_moments": "antiferromagnetic"}, "notes_on_the_results": {"notes": ["Electrons, whose edge lies at the zone-boundary point k = (0.5, 0.5, 0): 41.6 mₑ along a, 72 along b and 87 along c, with a harmonic mean of 61. Their density-of-states mass, with all bands and valleys, is 26.0 mₑ. Two bands of one spin meet at the edge, to within 5 meV."], "on_the_method": {"known_error": "We have no test on magnets or on bands as narrow as its electrons' and holes', whose masses depend strongly on the functional and the U, and whose real carriers often hop as small polarons."}}, "run_times": {"this_property": ["Our DFT code, r²SCAN+U single point with band energies, 6 runs (52 atoms, 90 k-points, spin-polarised): from 36 s (bands at 1 k-point) to 3.2 min (bands at 320 k-points) on 16 vCPUs (AMD EPYC), summing to 9.7 min.", "BoltzTraP2, band interpolation and Boltzmann transport (52 atoms, 12 bands, 266 irreducible k-points): 4 s on 4 vCPUs (AMD EPYC).", "Together these used 2.6 vCPU-hours."]}}